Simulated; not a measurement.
{"formula": "BaMnSn2Br8", "space_group": "P-1", "property": "Mössbauer parameters", "of": {"nucleus": "119Sn"}, "method": {"name": "r²SCAN+rVV10", "program": "dft", "known_error": "In our tests its isomer shifts missed 27 measured ones by 0.12 mm/s on average, and its splittings were typically a quarter off, and too large for tin(II)."}, "notes": ["The parameters are for atoms at rest. Velocities are for the γ ray of 23.87 keV. They are calculated without the U, on the structure and in the magnetic order that r²SCAN+U+rVV10 gave. The splitting has the sign of eQVzz, for the excited level's tabulated quadrupole moment Q of −132 mb (Stone, IAEA, INDC(NDS)-0833, 2021).", "The hyperfine field rests on the calculated magnetic order, leaves out its orbital and dipolar parts, and isn't given as a value. At Sb in Pd₂MnSb it was 15% too large (Phys. Rev. C 13, OSTI 7362589).", "The isomer shift is against CaSnO₃ or SnO₂, from the density at the nucleus by a straight line that is fitted to the measured shifts of 27 sites. How well it ranks similar crystals hasn't been tested.", "Spin–orbit coupling is left out, which can move the gradients at and beside Sn. In our tests it moved some heavy elements' by next to nothing, and Bi's in Bi₂Se₃ by over half.", "The gradients are those of the magnetic state, whose order, uneven filling of the orbitals or slight distortion can give a site a gradient or an asymmetry that the structure's symmetry forbids.", "The remaining notes are on the crystal's structure and ground state.", "In our tests on five chlorides and bromides, the gap in r²SCAN with a U was up to 1.5 eV too narrow.", "r²SCAN+U+rVV10 can choose the wrong magnetic order, or give one to a crystal that really has none."], "caution": "The crystal's structure or ground state is in some doubt; see the notes after the results.", "structure": {"cell": {"a": 6.291, "b": 7.438, "c": 8.304, "alpha": 89.19, "beta": 104.77, "gamma": 94.8}, "sites": [["Ba", "1a", 0, 0, 0], ["Mn", "1b", 0, 0, 0.5], ["Sn", "2i", 0.5094, 0.5931, 0.2762], ["Br", "2i", 0.2203, 0.2274, 0.3399], ["Br", "2i", 0.3596, 0.042, 0.771], ["Br", "2i", 0.1378, 0.7223, 0.3615], ["Br", "2i", 0.251, 0.6098, -0.0358]], "relaxed_in": "r²SCAN+U+rVV10 (U = 1.7 eV on Mn)", "starting_structure": "a calculated one from the Alexandria database"}, "values": {"sites": {"Sn": {"isomer_shift_mm_per_s": 3.83, "quadrupole_splitting_mm_per_s": 1.13, "Vzz_1e21_V_per_m2": -13.5, "asymmetry": 0.25, "Vzz_axis": "at 22° to its shortest bond (to Br)", "contact_hyperfine_field_T": null}}}, "ground_state": {"method": "r²SCAN+U+rVV10", "program": "dft", "energy_above_hull_meV_per_atom": 59, "magnetic_order": "antiferromagnetic"}, "notes_on_the_results": {"notes": ["At Sn the calculation gives a contact hyperfine field of size 2.2 T.", "By Löwdin's projections, Sn's valence shell holds 1.90 s and 1.50 p electrons, of which the p orbital along the axis of Vzz holds 0.58 electrons, and the two across it 0.46 each on average. These counts move charge from anions to cations, so they compare only between sites with like neighbours, and to about 0.03 electron. In our tests an imbalance of under 0.2 electron followed the gradient poorly. In a few test crystals an s electron was worth about +3.6 mm/s of shift, and a p electron −0.4.", "The remaining notes are on the crystal's structure and ground state.", "The crystal's relaxation moved far from the starting structure."]}, "run_times": {"this_property": ["r²SCAN+rVV10 single point, 2 runs (24 atoms, spin-polarised): 19 s (16 k-points) and 34 s (64 k-points) on 16 vCPUs (Intel Xeon).", "r²SCAN+rVV10 single point with electric field gradients (24 atoms, 64 k-points, spin-polarised): 86 s on 16 vCPUs (Intel Xeon).", "r²SCAN+rVV10 single point (24 atoms, 64 k-points, spin-polarised): 2.6 min on 16 vCPUs (Intel Xeon).", "Together these used 79 vCPU-minutes."]}}